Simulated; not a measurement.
{"formula": "ZnMnIn2F6", "space_group": "Fm-3m", "property": "relaxed structure and formation energy", "method": {"name": "r²SCAN+U (U = 1.7 eV on Mn)", "program": "dft", "known_error": "On oxides and halides with a U in our tests, it missed measured formation enthalpies by 0.03 eV per atom and volumes by 1% on average. Its competing phases and elements may have used any of our builds. Put on one zero, their energies agreed within 0.13 meV per atom in nine of ten, but about one magnetic run in fifty ended in another state."}, "notes": ["A learned potential took the relaxation's first steps, and DFT finished it. No distortion of lower symmetry was looked for, except any that an order of spins or orbitals brings, so the crystal may be unstable against one.", "The hull is built from a list of measured and predicted phases of these elements, in the same method. Most of those were relaxed by a learned potential and then loosely by DFT, which in a few left the potential's cell as it was.", "The energies of the metals with a U, and of O₂, F₂ and Cl₂, each have a shift that is fitted to measured formation enthalpies.", "In our tests on fluorides of Cr and Co, the method favoured the metal's higher valence by about 0.2 eV per metal atom, which bears on the energy above the hull.", "The formation energy is relative to hcp Zn, Mn's fitted energy, tetragonal In and F₂'s fitted energy.", "Our list of phases has no other structure of this formula, so none was compared.", "Its gap is called direct or indirect in the zone of the magnetic cell, which is twice as large as the crystal's primitive cell and folds its bands.", "In our tests on five chlorides and bromides, the gap in r²SCAN with a U was up to 1.5 eV too narrow. We have tested no fluoride, whose gap may be several eV too narrow.", "r²SCAN+U can choose the wrong magnetic order, or give one to a crystal that really has none."], "structure": {"cell": {"a": 8.356}, "sites": [["Zn", "4a", 0, 0, 0], ["Mn", "4b", 0.5, 0.5, 0.5], ["In", "8c", 0.25, 0.25, 0.25], ["F", "24e", 0.2451, 0, 0]], "relaxed_in": "r²SCAN+U (U = 1.7 eV on Mn)", "before_relaxation": {"source": "a calculated one from the Alexandria database", "space_group": "Fm-3m", "cell": {"a": 8.489}, "sites": [["Zn", "4a", 0, 0, 0], ["Mn", "4b", 0.5, 0.5, 0.5], ["In", "8c", 0.25, 0.25, 0.25], ["F", "24e", 0.2458, 0, 0]]}}, "values": {"formation_energy_eV_per_atom": -2.359, "energy_above_hull_meV_per_atom": 62, "band_gap_eV": 3.09, "gap_is_direct": true, "least_direct_gap_eV": 3.09, "density_g_per_cm3": 5.28, "volume_Å3_per_atom": 14.59, "magnetic_order": "antiferromagnetic", "kind_of_order_is_decided_in_this_method": true, "net_moment_μB_per_formula_unit": 0.0, "dimensions_of_bonding": 3, "is_polar": false, "nearest_neighbours_Å": {"Zn–F": 2.05, "Mn–F": 2.13, "In–F": 2.95}, "neighbours": {"Zn": "6 F at 2.05 Å [ZnF₆ octahedron]", "Mn": "6 F at 2.13 Å [MnF₆ octahedron]", "In": "12 F at 2.95 Å [InF₁₂ cuboctahedron]", "F": "1 Zn at 2.05 Å, 1 Mn at 2.13 Å (Zn–F–Mn 180°) and 4 In at 2.95 Å"}, "shortest_distances_of_other_pairs_Å": {"Zn–In": 3.62, "Mn–In": 3.62}, "lowest_mixture_of_other_formulas": [{"formula": "InF2", "space_group": "C2/c", "share_of_atoms": 0.3, "formation_energy_eV_per_atom": -2.512, "structure_is_from": "Alexandria"}, {"formula": "MnF2", "space_group": "P4_2/mnm", "share_of_atoms": 0.3, "formation_energy_eV_per_atom": -2.953, "structure_is_from": "the Materials Project"}, {"formula": "ZnF2", "space_group": "P4_2/mnm", "share_of_atoms": 0.3, "formation_energy_eV_per_atom": -2.605, "structure_is_from": "the Materials Project"}, {"formula": "In", "share_of_atoms": 0.1}], "energy_above_that_mixture_meV_per_atom": 62}, "notes_on_the_results": {"notes": ["Through its 6 F, Zn shares faces with 8 In, and corners with 6 Mn. Through its 6 F, Mn shares faces with 8 In, and corners with 6 Zn. Through its 12 F, In shares faces with 4 Zn, 4 Mn and 6 In, and corners with 12 In.", "Occupations of the d shells' natural orbitals, out of 1 for each spin, with U = 1.7 eV on Mn: Mn, majority 1.00 × 3, 0.99 × 2 and minority 0.07 × 2, 0.02 × 3."]}, "run_times": {"relaxation_and_ground_state": ["The learned potential PET-OMat, first guess at the structure, which DFT may not use (10 atoms): 11 s on 4 vCPUs (AMD EPYC).", "r²SCAN+U single point, 4 runs (spin-polarised): from 7 s (10 atoms, 4×4×4 k-mesh) to 11 s (20 atoms, 32 k-points, light settings) on 4 vCPUs (AMD EPYC), summing to 36 s.", "r²SCAN+U relaxation (10 atoms, 4×4×4 k-mesh, spin-polarised, 5 steps): 12 s on 4 vCPUs (AMD EPYC).", "r²SCAN+U relaxation, 3 runs (spin-polarised, 2 steps): from 7 s (10 atoms, 7×7×7 k-mesh) to 12 s (20 atoms, 216 k-points) on 16 vCPUs (AMD EPYC), summing to 27 s.", "r²SCAN+U single point with band energies, 2 runs (20 atoms, 216 k-points, spin-polarised): 17 s (bands at 33 k-points) and 25 s (bands at 64 k-points) on 16 vCPUs (AMD EPYC).", "Together these used 22 vCPU-minutes."]}}